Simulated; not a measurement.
{"formula": "Cs2MgU3O12", "space_group": "R-3m", "property": "magnetic ground state among collinear orders", "method": {"name": "r²SCAN", "program": "dft", "known_error": "On oxides and halides that come out as metals without a U in our tests, it told rightly whether a magnet has a net moment or is an antiferromagnet in 25 of 44, and gave moments to 32 of 38 that have no magnetic order. Its competing phases and elements may have used any of our builds. Put on one zero, their energies agreed within 0.13 meV per atom in nine of ten, but about one magnetic run in fifty ended in another state."}, "notes": ["The moments are spins alone, and a site's is that within a sphere whose radius is about 0.4 of its atom's shortest bond.", "A label such as O1 counts that element's sites, in the structure's order.", "The values with spin–orbit coupling rest on a further run, with no atom moved and the spins started along c. All the others leave it out.", "The ground state's two gaps alone don't show whether spin–orbit coupling has inverted the bands.", "Without a U, r²SCAN can turn an insulating oxide or halide with moments into a metal.", "r²SCAN can give a metal moments that are too large, or that the real one lacks, and can choose the wrong order."], "caution": "Some of these results are doubtful; see the notes after them.", "values": {"magnetic_order": "ferromagnetic", "kind_of_order_is_decided_in_this_method": false, "net_moment_μB_per_formula_unit": 1.19, "magnetisation_T": 0.043, "site_moments_μB": {"O1": 0.07, "O2": 0.1}, "spin_polarisation_at_fermi_level_percent": -38, "with_spin_orbit": {"net_spin_moment_μB_per_formula_unit": 0.0}, "without_it_on_the_same_k_points": {"net_spin_moment_μB_per_formula_unit": 1.29}, "list_of_orders": [{"order": "parallel spins", "energy_meV_per_magnetic_atom": -0.6}, {"order": "no moments", "energy_meV_per_magnetic_atom": 0}]}, "structure": {"cell": {"a": 7.998, "c": 17.582}, "sites": [["Cs", "6c", 0, 0, 0.3756], ["Mg", "3a", 0, 0, 0], ["U", "9d", 0.5, 0, 0.5], ["O", "18h", 0.1253, 0.8747, 0.9361], ["O", "18h", 0.1278, 0.8722, 0.1915]], "relaxed_in": "r²SCAN", "starting_structure": "a calculated one from the Alexandria database"}, "ground_state": {"method": "r²SCAN", "program": "dft", "energy_above_hull_meV_per_atom": 99}, "notes_on_the_results": {"notes": ["By their coarse meshes of k-points, the list's energies can be several meV off.", "The polarisation is averaged over about 0.1 eV, and is negative since it favours the minority spin.", "The magnetic order is undecided, since the lowest states are too close to rank with confidence. One of them has no moments, and the values are for another.", "No state is clearly lower than this one, of those found from eight collinear starts. The list's distances and energies, per O, are from rougher runs with fewer k-points, on the structure relaxed from parallel spins. With the full k-points, and relaxed only where that promised a gain, the best other state lies 0.4 meV per O higher. One rougher run, whose opposed spins are slight within the atomic spheres, ended 0.5 meV per O below parallel spins, and isn't counted among the other states.", "The ground state's Fermi level lies about 0.5 eV below a gap of about 1.8 eV, with 2 holes between them for every 18 atoms. It isn't a half-metal: the majority spin has a gap of 2.11 eV, but the Fermi level lies 0.25 eV below it.", "The moments vanish in a run with spin–orbit coupling, so the magnetic order that is given may exist only without it."]}}